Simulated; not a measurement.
{"formula": "Tl3Al7S12", "space_group": "P2_1", "property": "relaxed structure and formation energy", "method": {"name": "r²SCAN", "program": "our DFT code", "known_error": "On compounds other than oxides and halides in our tests, it missed measured formation enthalpies by 0.06 eV per atom and volumes by 1.6% on average. Its competing phases and elements may have used one too. Put on one zero, their energies agreed within 0.13 meV per atom in nine of ten, but about one magnetic run in fifty ended in another state."}, "notes": ["A learned potential took the relaxation's first steps, and DFT finished it. No distortion of lower symmetry was looked for, except any that an order of spins or orbitals brings, so the crystal may be unstable against one.", "The values with spin–orbit coupling rest on a further run, with no atom moved. All the others leave it out. In our tests on six compounds, our DFT code and VASP differed by 0.01 eV per atom on average in the coupling's effect on the formation energy.", "The hull is built from a list of measured and predicted phases of these elements, in the same method. Most of those were relaxed by a learned potential and then loosely by DFT, which in a few left the potential's cell as it was.", "Without spin–orbit coupling, which lowers free atoms of Tl, Pb, Bi and Po, the cohesive energy is too high.", "A label such as Tl1 counts that element's sites, in the structure's order.", "The formation energy is relative to hcp Tl, fcc Al and orthorhombic S₈.", "Our list of phases has no other structure of this formula, so none was compared.", "The gap in r²SCAN is typically 20 to 30% too narrow, by our tests.", "With spin–orbit coupling a gap in r²SCAN is usually too narrow, so it needn't be nearer the real one than the gap without."], "caution": "Some of these results are doubtful; see the notes after them.", "values": {"formation_energy_eV_per_atom": -1.16, "energy_above_hull_meV_per_atom": 0, "cohesive_energy_eV_per_atom": 4.2, "band_gap_eV": 3.08, "gap_is_direct": false, "least_direct_gap_eV": 3.23, "density_g_per_cm3": 3.61, "volume_Å3_per_atom": 24.83, "magnetic_order": "none", "formation_energy_with_spin_orbit_eV_per_atom": -1.139, "band_gap_with_spin_orbit_eV": 2.86, "least_direct_gap_with_spin_orbit_eV": 2.98, "dimensions_of_bonding": 3, "is_polar": true, "nearest_neighbours_Å": {"Al–S": 2.21, "Tl–S": 2.98}, "neighbours": {"Tl1": "6 S at 3.08 to 3.72 Å and 1 Tl at 3.70 Å [1 more S at 4.17 Å]", "Tl2": "5 S at 2.98 to 3.62 Å, 1 Al at 3.61 Å and 1 Tl at 3.70 Å [1 more S at 3.94 Å]", "Tl3": "6 S at 3.06 to 3.57 Å", "Al1, Al2, Al3, Al4, Al5, Al6 and Al7": "4 S at 2.21 to 2.33 Å [AlS₄ tetrahedron, angles 101 to 124°]", "S1 and S10": "3 Al at 2.28 to 2.33 Å and 1 Tl at 3.38 Å", "S2, S7, S8 and S9": "2 Al at 2.22 to 2.26 Å (100 to 117° apart) and 2 Tl at 3.05 to 3.51 Å", "S3, S6 and S11": "2 Al at 2.21 to 2.24 Å (103 to 112° apart) and 1 Tl at 2.98 to 3.20 Å", "S4": "2 Al at 2.23 and 2.24 Å (100° apart) and 3 Tl (1 at 3.22, 1 at 3.57 and 1 at 3.62 Å)", "S5": "3 Al (1 at 2.28 and 2 at 2.29 Å)", "S12": "3 Al (1 at 2.31, 1 at 2.32 and 1 at 2.33 Å)"}, "shortest_distances_of_other_pairs_Å": {"Al–Al": 3.42}, "lowest_mixture_of_other_formulas": [{"formula": "Tl3Al13S21", "space_group": "Cm", "share_of_atoms": 0.673, "formation_energy_eV_per_atom": -1.2, "structure_is_from": "the Materials Project"}, {"formula": "TlAlS2", "space_group": "C2/c", "share_of_atoms": 0.327, "formation_energy_eV_per_atom": -1.055, "structure_is_from": "the Materials Project"}], "energy_above_that_mixture_meV_per_atom": -8}, "structure": {"cell": {"a": 9.133, "b": 12.47, "c": 9.648, "beta": 96.08}, "sites": [["Tl", "2a", 0.0377, 0, 0.0213], ["Tl", "2a", 0.1213, 0.7761, 0.2692], ["Tl", "2a", 0.3811, 0.2734, 0.6659], ["Al", "2a", 0.0197, 0.2867, 0.3001], ["Al", "2a", 0.0317, 0.033, 0.4708], ["Al", "2a", 0.2887, 0.5139, 0.3072], ["Al", "2a", 0.3047, 0.6205, 0.6791], ["Al", "2a", 0.3326, 0.9203, 0.6744], ["Al", "2a", 0.3696, 0.2617, 0.1404], ["Al", "2a", 0.4795, 0.5149, 0.0206], ["S", "2a", 0.0493, 0.4689, 0.3261], ["S", "2a", 0.0723, 0.209, 0.5067], ["S", "2a", 0.1244, 0.2412, 0.1097], ["S", "2a", 0.1385, 0.4932, 0.7068], ["S", "2a", 0.2256, 0.7763, 0.7723], ["S", "2a", 0.2469, 0.9528, 0.4535], ["S", "2a", 0.2713, 0.5796, 0.0921], ["S", "2a", 0.328, 0.0574, 0.8223], ["S", "2a", 0.3555, 0.6443, 0.4581], ["S", "2a", 0.4283, 0.3614, 0.3419], ["S", "2a", 0.4706, 0.3403, 0.9686], ["S", "2a", 0.4735, 0.0937, 0.1879]], "relaxed_in": "r²SCAN", "before_relaxation": {"source": "a calculated one from the Materials Project", "space_group": "P2_1", "cell": {"a": 9.123, "b": 12.458, "c": 9.636, "beta": 96.03}, "sites": [["Tl", "2a", 0.0382, 0, 0.0215], ["Tl", "2a", 0.1202, 0.7764, 0.2684], ["Tl", "2a", 0.3803, 0.2739, 0.6653], ["Al", "2a", 0.0194, 0.2875, 0.2991], ["Al", "2a", 0.0316, 0.0333, 0.4709], ["Al", "2a", 0.2886, 0.5145, 0.3066], ["Al", "2a", 0.3048, 0.6209, 0.6787], ["Al", "2a", 0.3325, 0.9205, 0.6746], ["Al", "2a", 0.3699, 0.2626, 0.1401], ["Al", "2a", 0.4801, 0.5152, 0.02], ["S", "2a", 0.049, 0.4697, 0.3256], ["S", "2a", 0.0722, 0.2095, 0.5055], ["S", "2a", 0.1247, 0.2425, 0.1086], ["S", "2a", 0.139, 0.4933, 0.7064], ["S", "2a", 0.2259, 0.7765, 0.7729], ["S", "2a", 0.2465, 0.9527, 0.4536], ["S", "2a", 0.2717, 0.5798, 0.0913], ["S", "2a", 0.3274, 0.0575, 0.8227], ["S", "2a", 0.3552, 0.6451, 0.4576], ["S", "2a", 0.4283, 0.362, 0.3417], ["S", "2a", 0.4717, 0.3406, 0.9682], ["S", "2a", 0.4731, 0.0945, 0.1884]]}}, "notes_on_the_results": {"notes": ["Through its 6 S, Tl1 shares edges with 2 Al, and corners with 6 Tl (Tl–S–Tl 65 to 130°) and 9 Al. Through its 5 S, Tl2 shares edges with 1 Tl and 2 Al, and corners with 3 Tl (Tl–S–Tl 65 to 91°) and 6 Al. Through its 6 S, Tl3 shares an edge with 1 Tl, and corners with 3 Tl (Tl–S–Tl 91 to 127°) and 13 Al. Through its 4 S, each Al shares edges with 0 to 2 Tl, and corners with 2 to 5 Tl and 5 to 6 Al (Al–S–Al 100 to 117°).", "The relaxed crystal is itself among the listed phases, one from the Materials Project, and the Materials Project or the COD lists a sample in its space group.", "No moments survive from a start with parallel spins.", "The band gap is indirect, from the zone-boundary point k = (0.5, 0, −0.5) to a point near k = (0.15, 0, 0.09). The least direct gap lies at a point near k = (0.13, 0, 0.37). Here k is in the reciprocal axes of the conventional cell.", "Its band edges weren't searched for again with spin–orbit coupling, so its gap with that may be too wide."]}, "run_times": {"relaxation_and_ground_state": ["The learned potential PET-MAD, first guess at the structure, which DFT may not use (44 atoms): 12 s on 4 vCPUs (AMD EPYC).", "Our DFT code, r²SCAN single point (44 atoms, 8 k-points, spin-polarised): 31 s on 16 vCPUs (AMD EPYC).", "Our DFT code, r²SCAN single point (44 atoms, 8 k-points): 34 s on 4 vCPUs (AMD EPYC).", "Our DFT code, r²SCAN relaxation, 2 runs (44 atoms): 40 s (8 k-points, 7 steps) and 41 s (36 k-points, 2 steps) on 16 vCPUs (AMD EPYC).", "Our DFT code, r²SCAN single point with band energies, 4 runs (44 atoms, 8 k-points): from 28 s (bands at 10 k-points) to 87 s (bands at 56 k-points) on 16 vCPUs (AMD EPYC), summing to 3.8 min.", "Our DFT code, r²SCAN+SOC single point with band energies (44 atoms, 8 k-points, bands at 14 k-points): 94 s on 16 vCPUs (AMD EPYC).", "Together these used 2.0 vCPU-hours."]}}